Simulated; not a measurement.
{"formula": "MnIn3O6", "space_group": "R-3", "property": "infrared spectrum", "method": {"name": "r²SCAN+U (U = 1.7 eV on Mn), from the harmonic vibrations at Γ and the Born charges, with those charges from Berry phases, and with the electronic permittivity in HSE06", "program": "dft", "known_error": "In our tests of r²SCAN on 200 measured infrared and Raman lines of 41 crystals, half of the frequencies were within 1.6% and nine in ten within 7%, soft ones worst, but no intensity was compared with a measurement; none of those tests was on a magnet."}, "notes": ["In our tests HSE06's electronic permittivity was 5% below the measured one in MnO, and 7 to 25% below PBEsol+U's in four oxides.", "By symmetry, the optical modes are 9Ag + 9Eg, seen in Raman spectra alone; and 10Au + 10Eu, seen in infrared spectra alone.", "Only a few kinds of bond are examined in naming a mode's motion, so it may also stretch others.", "The lines are at their harmonic, transverse frequencies. Stability away from Γ wasn't calculated. Intensities are areas, averaged over directions and for a mole of the formula as it's written. A relative one has the largest as 100, and is null where symmetry forbids the line. Brackets give the direction of the field that is absorbed. Only the main shares of the kinetic energy are given.", "The remaining notes are on the crystal's structure and ground state.", "In our tests on oxides of divalent Mn or Ni, the gap in r²SCAN with a U was mostly too narrow, by up to 1.8 eV.", "r²SCAN+U can choose the wrong magnetic order, or give one to a crystal that really has none."], "caution": "Some of these results are doubtful; see the notes after them.", "structure": {"cell": {"a": 9.092, "c": 10.446}, "sites": [["Mn", "3a", 0, 0, 0], ["Mn", "3b", 0, 0, 0.5], ["In", "18f", 0.0428, 0.268, 0.2053], ["O", "18f", 0.0232, 0.221, 0.4025], ["O", "18f", 0.0311, 0.1801, 0.886]], "relaxed_in": "r²SCAN+U (U = 1.7 eV on Mn)", "starting_structure": "a calculated one from the Alexandria database"}, "values": {"infrared_active_lines": 20, "strongest_line_cm-1": 349, "its_intensity_km_per_mol": 1030, "total_intensity_km_per_mol": 7246, "highest_polar_longitudinal_frequency_cm-1": 663, "lines": [{"frequency_cm-1": 104, "symmetry": "Au (∥ c)", "relative_intensity": 0, "raman_active": false, "kinetic_energy": "In 74%, Mn 16%"}, {"frequency_cm-1": 106, "symmetry": "Eu (⊥ c)", "relative_intensity": 0, "raman_active": false, "kinetic_energy": "In 85%"}, {"frequency_cm-1": 125, "symmetry": "Ag", "relative_intensity": null, "raman_active": true, "kinetic_energy": "In 97%"}, {"frequency_cm-1": 140, "symmetry": "Eg", "relative_intensity": null, "raman_active": true, "kinetic_energy": "In 93%"}, {"frequency_cm-1": 145, "symmetry": "Ag", "relative_intensity": null, "raman_active": true, "kinetic_energy": "In 94%"}, {"frequency_cm-1": 148, "symmetry": "Eu (⊥ c)", "relative_intensity": 2, "raman_active": false, "kinetic_energy": "In 61%, Mn 30%"}, {"frequency_cm-1": 162, "symmetry": "Au (∥ c)", "relative_intensity": 0, "raman_active": false, "kinetic_energy": "In 75%, Mn 20%"}, {"frequency_cm-1": 171, "symmetry": "Eg", "relative_intensity": null, "raman_active": true, "kinetic_energy": "In 91%"}, {"frequency_cm-1": 174, "symmetry": "Au (∥ c)", "relative_intensity": 0, "raman_active": false, "kinetic_energy": "Mn 70%, In 28%"}, {"frequency_cm-1": 207, "symmetry": "Ag", "relative_intensity": null, "raman_active": true, "kinetic_energy": "In 95%"}, {"frequency_cm-1": 227, "symmetry": "Eg", "relative_intensity": null, "raman_active": true, "kinetic_energy": "In 95%"}, {"frequency_cm-1": 253, "symmetry": "Eu (⊥ c)", "relative_intensity": 6, "raman_active": false, "kinetic_energy": "Mn 60%, In 31%"}, {"frequency_cm-1": 260, "symmetry": "Eu (⊥ c)", "relative_intensity": 98, "raman_active": false, "kinetic_energy": "Mn 43%, O 29%, In 28%"}, {"frequency_cm-1": 268, "symmetry": "Eg", "relative_intensity": null, "raman_active": true, "kinetic_energy": "O 91%"}, {"frequency_cm-1": 271, "symmetry": "Au (∥ c)", "relative_intensity": 37, "raman_active": false, "kinetic_energy": "O 50%, In 35%, Mn 15%"}, {"frequency_cm-1": 306, "symmetry": "Ag", "relative_intensity": null, "raman_active": true, "kinetic_energy": "O 98%"}, {"frequency_cm-1": 317, "symmetry": "Eu (⊥ c)", "relative_intensity": 67, "raman_active": false, "kinetic_energy": "O 81%"}, {"frequency_cm-1": 324, "symmetry": "Au (∥ c)", "relative_intensity": 0, "raman_active": false, "kinetic_energy": "O 90%"}, {"frequency_cm-1": 329, "symmetry": "Eg", "relative_intensity": null, "raman_active": true, "kinetic_energy": "O 97%"}, {"frequency_cm-1": 349, "symmetry": "Eu (⊥ c)", "relative_intensity": 100, "raman_active": false, "kinetic_energy": "O 84%"}, {"frequency_cm-1": 369, "symmetry": "Ag", "relative_intensity": null, "raman_active": true, "kinetic_energy": "O 99%"}, {"frequency_cm-1": 380, "symmetry": "Au (∥ c)", "relative_intensity": 2, "raman_active": false, "kinetic_energy": "O 93%", "motion": "stretches Mn–O"}, {"frequency_cm-1": 384, "symmetry": "Eg", "relative_intensity": null, "raman_active": true, "kinetic_energy": "O 95%"}, {"frequency_cm-1": 400, "symmetry": "Ag", "relative_intensity": null, "raman_active": true, "kinetic_energy": "O 95%"}, {"frequency_cm-1": 406, "symmetry": "Eu (⊥ c)", "relative_intensity": 42, "raman_active": false, "kinetic_energy": "O 95%"}, {"frequency_cm-1": 416, "symmetry": "Au (∥ c)", "relative_intensity": 24, "raman_active": false, "kinetic_energy": "O 82%"}, {"frequency_cm-1": 429, "symmetry": "Ag", "relative_intensity": null, "raman_active": true, "kinetic_energy": "O 98%"}, {"frequency_cm-1": 450, "symmetry": "Au (∥ c)", "relative_intensity": 98, "raman_active": false, "kinetic_energy": "O 61%, Mn 33%"}, {"frequency_cm-1": 457, "symmetry": "Eu (⊥ c)", "relative_intensity": 98, "raman_active": false, "kinetic_energy": "O 76%, Mn 24%", "motion": "stretches Mn–O"}, {"frequency_cm-1": 486, "symmetry": "Eg", "relative_intensity": null, "raman_active": true, "kinetic_energy": "O 99%"}, {"frequency_cm-1": 499, "symmetry": "Eu (⊥ c)", "relative_intensity": 28, "raman_active": false, "kinetic_energy": "O 89%", "motion": "stretches Mn–O"}, {"frequency_cm-1": 527, "symmetry": "Au (∥ c)", "relative_intensity": 84, "raman_active": false, "kinetic_energy": "O 92%"}, {"frequency_cm-1": 541, "symmetry": "Eg", "relative_intensity": null, "raman_active": true, "kinetic_energy": "O 99%"}, {"frequency_cm-1": 551, "symmetry": "Au (∥ c)", "relative_intensity": 1, "raman_active": false, "kinetic_energy": "O 95%", "motion": "stretches Mn–O"}, {"frequency_cm-1": 599, "symmetry": "Ag", "relative_intensity": null, "raman_active": true, "kinetic_energy": "O 97%"}, {"frequency_cm-1": 601, "symmetry": "Eu (⊥ c)", "relative_intensity": 14, "raman_active": false, "kinetic_energy": "O 95%"}, {"frequency_cm-1": 603, "symmetry": "Eg", "relative_intensity": null, "raman_active": true, "kinetic_energy": "O 98%"}, {"frequency_cm-1": 624, "symmetry": "Ag", "relative_intensity": null, "raman_active": true, "kinetic_energy": "O 99%", "motion": "stretches Mn–O"}]}, "ground_state": {"method": "r²SCAN+U", "program": "dft", "energy_above_hull_meV_per_atom": 48, "magnetic_order": "ferromagnetic"}, "notes_on_the_results": {"notes": ["The second strongest line, at 457 cm⁻¹, is 98% as strong as the strongest, so a small error could make them change places.", "The Born charges, as means over directions and each element's atoms, are 3.14 for Mn, 3.36 for In and −2.20 for O. A line's dipole needn't follow from the mean Born charges, since their principal values run from 1.98 to 4.56 for Mn and from −3.43 to −1.33 for O."]}, "run_times": {"this_property": ["r²SCAN+U finite-difference Γ-point phonons with their ground state (20 atoms, 160 k-points, spin-polarised): 18 min on 16 vCPUs (Intel Xeon).", "r²SCAN+U single point with Berry-phase polarisation, 21 runs (20 atoms, 6×6×6 k-mesh, spin-polarised): 8 s to 2.3 min each on 16 vCPUs, summing to 26 min.", "HSE06 single point (20 atoms, 54 k-points, spin-polarised): 2.2 min on 16 vCPUs (AMD EPYC).", "HSE06 DFPT permittivity and Born charges with their ground state (20 atoms, 54 k-points, further k-points of its own for the field's response, spin-polarised): 8.7 min on 32 vCPUs (Intel Xeon).", "Together these used 17 vCPU-hours."]}}